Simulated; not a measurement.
{"formula": "NbIrGe", "space_group": "F-43m", "property": "piezoelectric response", "method": {"name": "r²SCAN, from the Berry phases and stresses of strained cells, the Born charges and the vibrations at Γ, at 0 K", "program": "dft", "known_error": "In our tests of r²SCAN on three crystals like wurtzite, d₃₃ was 2 to 20% from the measured one, and a soft crystal's coefficients, or those whose electrons' and atoms' parts largely cancel, can be much further off."}, "notes": ["The coefficients are the independent ones of one domain, in Voigt's notation, with x along a and y in the plane of a and b. e is for a held strain, and d for a free crystal. Both change sign in the inverted crystal.", "The values leave out spin–orbit coupling.", "The remaining notes are on the crystal's structure and ground state.", "In an intermetallic compound, boride, carbide or silicide of a transition metal, the gap in r²SCAN can be too wide as well as too narrow."], "caution": "Some of these results are doubtful; see the notes after them.", "values": {"largest_longitudinal_e_C_per_m2": 0.15, "largest_longitudinal_d_pC_per_N": 0.7, "largest_shear_d_pC_per_N": 1.3, "size_of_hydrostatic_d_pC_per_N": 0.0, "largest_longitudinal_g_mV_m_per_N": 3.0, "largest_thickness_coupling_k2_percent": 0.0, "largest_shear_thickness_coupling_k2_percent": 0.1, "largest_clamped_film_e31f_C_per_m2": 0.14, "largest_harvesting_figure_GPa": 0.08, "e_C_per_m2": {"e14": -0.13}, "d_pC_per_N": {"d14": -1.3}, "elastic_constants_GPa": {"C11": 290, "C12": 164, "C44": 102}}, "structure": {"cell": {"a": 5.987}, "sites": [["Nb", "4a", 0, 0, 0], ["Ir", "4c", 0.25, 0.25, 0.25], ["Ge", "4b", 0.5, 0.5, 0.5]], "relaxed_in": "r²SCAN", "starting_structure": "a calculated one from the Alexandria database"}, "ground_state": {"method": "r²SCAN", "program": "dft", "energy_above_hull_meV_per_atom": 0, "magnetic_order": "none"}, "notes_on_the_results": {"notes": ["The longitudinal e is largest in size along [111], at −0.15 C/m². Of that, −0.69 comes from the electrons with the atoms held, and +0.54 from the atoms' shifts, to which the vibration at 219 cm⁻¹ (66% Nb and 34% Ir, by kinetic energy) gives +0.94.", "A plate's most nearly longitudinal thickness vibration has a coupling k² of under 0.1%, however the plate is cut. A shear thickness vibration's k² is up to 0.1%, with the normal along [110]. Its motion is along (x, y, z) = (0.00, 0.00, 1.00), with an e of 0.13 C/m² in size and a stiffness at zero field of 102 GPa. The static permittivity along that normal is 28.0.", "In a film that its substrate holds in the plane, the transverse coefficient e₃₁,f, which is the charge on its faces for a stretch in the plane, is up to 0.14 C/m² in size, with the film's normal along (x, y, z) = (0.53, 0.53, 0.66). With that normal, e₃₁,f is +0.14 C/m² for a stretch along (x, y, z) = (0.71, −0.71, 0.00), against +0.12 for one across that. Of the +0.14, +0.63 comes from the electrons with the atoms held, and −0.49 from the atoms' shifts, to which the vibration at 219 cm⁻¹ (66% Nb and 34% Ir, by kinetic energy) gives −0.87. The harvesting figure e₃₁,f²/ε is up to 0.08 GPa, with the normal along (x, y, z) = (0.53, 0.53, 0.66), where the film's relative permittivity is 28.0.", "In size, the largest longitudinal d is 0.7 pC/N, along [111]. The largest voltage coefficient g of a plate with electrodes on its faces, which is d over the free crystal's permittivity, both along its normal, is 3.0 mV m/N, along [111]. The largest shear coefficient of any cut is 1.3 pC/N in size, with the field along [001], and the shear in the plane normal to the field. The crystal isn't polar, so an equal pressure on all sides gives no polarisation.", "The electrons' and the atoms' parts largely cancel, so e and the figures that follow from it are rough."]}, "run_times": {"this_property": ["r²SCAN DFPT Γ-point phonons, permittivity and Born charges with their ground state (3 atoms, 432 k-points, further k-points of its own for the field's response): 38 s on 4 vCPUs (Intel Xeon).", "r²SCAN single point with Berry-phase polarisation, 3 runs (3 atoms, 8×8×8 k-mesh): 9 to 13 s each on 4 vCPUs (Intel Xeon), summing to 33 s.", "Together these used 4.7 vCPU-minutes."]}}